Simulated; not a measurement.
{"reaction": "HfCl3(OiPr) → HfCl3(OH) + propene", "what": "Loss of an alkene from OiPr in trichloro(isopropoxo)hafnium, in the gas", "ligands": {"OiPr": "isopropoxo", "OH": "hydroxo"}, "about": "Each species is calculated as one uncharged molecule in vacuum, in its lowest form found, whatever its form in a real solid, liquid or vapour. Molecules are chosen to fill series, and some have never been made.", "series": ["Loss of an alkene from OiPr in MCl3(OiPr), in the gas", "Loss of an alkene from X in HfCl3X, in the gas", "Loss of an alkene from OiPr in Hf(OiPr)Z3, in the gas"], "method": {"program": "The DFT code, in Gaussian basis sets, with all electrons and scalar relativity (X2C).", "structures": "Shapes, conformers and spins were searched with the learned potential OrbMol-v2. The lowest few of each spin were then relaxed in PBE0-D3(BJ), which also gave the harmonic vibrations. That used x2c-TZVPPall on C and H, and the energies' basis on other atoms.", "energies": "Single points on those structures, each with a search for lower electronic states, in x2c-TZVPPall (quadruple zeta from K on) with added diffuse functions, and with no counterpoise correction. Open shells are unrestricted, and so is a singlet where that lowers it. Each species has the spin that is lowest in ωB97M-V, which is the main method. ωB97M(2) is a double hybrid.", "CCSD(T)": "On restricted Hartree–Fock orbitals, in x2c-TZVPPall, plus MP2's change on going to x2c-QZVPPall with added diffuse functions. Hf to Hg instead have cc-pwCVTZ-PP and cc-pwCVQZ-PP, with core potentials. The valence is correlated, with any shells just under it, and the rest is frozen. It isn't extrapolated to a complete basis.", "thermal_terms": "An ideal gas at 1 bar, of rigid rotors with PBE0-D3(BJ)'s unscaled harmonic vibrations. The entropy of modes under about 100 cm⁻¹ is damped by Grimme's formula. Only one conformer counts, so entropies and free energies of floppy molecules are rough. All the methods share these terms, and the spin–orbit shift.", "charges_and_bond_orders": "Intrinsic charges and spin populations come from the DFT code's own form of intrinsic atomic orbitals, and bond orders are Wiberg–Mayer indices in similar orbitals.", "spin_orbit_coupling": "Its shift is that of self-consistent two-component PBE0, in a triple-zeta basis with spin–orbit core potentials on heavy atoms. A light degenerate radical has its first-order lowering instead, and a free F, Cl or Br atom has its hydride's shift plus that lowering (an atom's from the DFT code's built-in PBE atom)."}, "check_against_measurements": "This kind of step is unchecked, as the check had no such case. On 16 measured enthalpies of reductive elimination (of H2, CH4, SiH4 or a halogen, mostly from groups 13 and 14), ωB97M-V is off by a mean of 11 kJ/mol (3.7%), and passes the marks that were set beforehand.", "check_of_the_search": "Of 139 random reactions that were searched again, with 2.5 times the effort and other random starts, 0 of 263 species and 2 of 32 saddles came out over 4 kJ/mol lower. The largest fall in a barrier was 41 kJ/mol (13%). The reaction enthalpies moved by a mean of 0.1 kJ/mol (0.04%). That leaves out 1 whose repeat hadn't ended.", "products_less_reactants": {"enthalpy_at_298_K_kJ_per_mol": {"ωB97M-V": 76.2, "PBE0-D3(BJ)": 87.1, "r²SCAN-D4": 82.0, "ωB97M(2)": 83.7, "CCSD(T)": 77.7}, "agreement": "The 5 values agree on its sign. They span 11 kJ/mol, or 14% of ωB97M-V's.", "its_parts_kJ_per_mol": {"ωB97M-V electronic energy": 89.3, "spin–orbit shift": 0.0, "PBE0-D3(BJ) zero-point energy": -16.2, "heating to 298 K": 3.0}, "PBE0-D3(BJ)_entropy_at_298_K_J_per_mol_K": 174, "ωB97M-V_Gibbs_energy_at_1_bar_kJ_per_mol": {"298 K": 24, "500 K": -14, "700 K": -53}, "D3(BJ)_dispersion's_part_of_PBE0's_value_kJ_per_mol": 11.3}, "barrier": {"path": "One step, in the reactant's spin, in which a hydrogen moves from the alkyl group's second carbon to the ligand's donor atom, whose bond to that group breaks. No other mechanism was searched, and one may be faster.", "search": "It's the lowest found in 16 tries with the learned potential OrbMol-v2, refined in PBE0-D3(BJ). Only the potential's own saddle, which lies close by, was followed downhill to both sides.", "check_against_measurements": "This kind of step is unchecked, as the check had no such case. A check on 9 measured activation energies (of β-hydride elimination from alkyls of B, Al and Ga, and of the decay of SiH4, Si2H6 and GeH4) missed its marks, as only 5 gave a saddle in PBE0. With ωB97M-V added for such saddles, 9 of the same cases give one, and ωB97M-V is off by a mean of 10 kJ/mol (6.3%), and most on Si2H6, whose saddle lies under its products. Its changes between like molecules are 83% off, and too few are clear for a verdict.", "from_the_separate_reactants_to_the_saddle_without_tunnelling": {"enthalpy_at_298_K_kJ_per_mol": {"ωB97M-V": 233.8, "PBE0-D3(BJ)": 231.4, "r²SCAN-D4": 215.3, "ωB97M(2)": 232.4, "CCSD(T)": 240.6}, "agreement": "The 5 values agree on its sign. They span 25 kJ/mol, or 11% of ωB97M-V's.", "its_parts_kJ_per_mol": {"ωB97M-V electronic energy": 252.4, "spin–orbit shift": -0.1, "PBE0-D3(BJ) zero-point energy": -19.3, "heating to 298 K": 0.8}, "PBE0-D3(BJ)_entropy_at_298_K_J_per_mol_K": 9, "ωB97M-V_Gibbs_energy_at_1_bar_kJ_per_mol": {"298 K": 231, "500 K": 229, "700 K": 227}, "D3(BJ)_dispersion's_part_of_PBE0's_value_kJ_per_mol": -1.1}, "saddle_in_PBE0-D3(BJ)": {"imaginary_wavenumber_cm⁻¹": 1158, "breaking": [{"bond": "C–H", "length_Å": 1.217, "order": 0.53}, {"bond": "O–C", "length_Å": 2.25, "order": 0.18}], "forming": [{"bond": "O–H", "length_Å": 1.54, "order": 0.18}], "moving_hydrogen's_intrinsic_charge_e": 0.34, "centre's_intrinsic_charge_e": 1.29, "atoms_Å": "Hf 0.000 0.000 0.000; Cl 2.186 -0.894 0.027; Cl -0.850 0.162 -2.184; Cl -0.087 2.047 1.151; C 0.233 -3.790 1.425; C -0.750 -3.054 2.217; C -2.135 -3.247 2.132; O -0.994 -1.228 0.924; H 1.079 -3.168 1.136; H 0.617 -4.577 2.091; H -0.214 -4.272 0.557; H -0.371 -2.367 2.966; H -2.496 -4.080 1.539; H -2.016 -2.271 1.417; H -2.749 -2.930 2.967"}}, "rates": {"method": "Transition-state theory for this one path, with no tunnelling or recrossing. It's capped where the step or its reverse would outrun the collisions of hard spheres 5 Å across. It's the forward rate alone, in the high-pressure limit, so a small molecule at a reactor's pressure can be far slower, and a surface far faster. The rates aren't checked against measurements, and an error of 10 kJ/mol changes one 8-fold at 300 °C. The methods share their entropies, whose error can be tenfold too, and isn't in the spread.", "200 °C": {"log10_of_the_rate_per_s": {"ωB97M-V": -12.3, "PBE0-D3(BJ)": -12.1, "r²SCAN-D4": -10.3, "ωB97M(2)": -12.2, "CCSD(T)": -13.1}, "spread_across_methods_in_powers_of_ten": 2.8, "in_ωB97M-V": {"set_by": "the saddle", "ΔH_kJ_per_mol": 234, "log10_of_the_prefactor_of_exp(−ΔH/RT)_per_s": 13.5}}, "300 °C": {"log10_of_the_rate_per_s": {"ωB97M-V": -7.7, "PBE0-D3(BJ)": -7.5, "r²SCAN-D4": -6.1, "ωB97M(2)": -7.6, "CCSD(T)": -8.4}, "spread_across_methods_in_powers_of_ten": 2.3, "in_ωB97M-V": {"set_by": "the saddle", "ΔH_kJ_per_mol": 235, "log10_of_the_prefactor_of_exp(−ΔH/RT)_per_s": 13.6}}, "400 °C": {"log10_of_the_rate_per_s": {"ωB97M-V": -4.5, "PBE0-D3(BJ)": -4.3, "r²SCAN-D4": -3.1, "ωB97M(2)": -4.4, "CCSD(T)": -5.0}, "spread_across_methods_in_powers_of_ten": 2.0, "in_ωB97M-V": {"set_by": "the saddle", "ΔH_kJ_per_mol": 235, "log10_of_the_prefactor_of_exp(−ΔH/RT)_per_s": 13.7}}}, "species": [{"species": "HfCl3(OiPr)", "name": "trichloro(isopropoxo)hafnium", "formula": "C3H7Cl3HfO", "spin": "singlet", "starts_relaxed": {"by the learned potential": 24, "by DFT, until clearly higher": 2}, "in_PBE0-D3(BJ)": {"bonds_to_the_centre": [{"ligand": "Cl", "count": 3, "distances_Å": {"Hf–Cl": 2.328}, "bond_order": 1.0, "relaxed_force_constant_N_per_m": 242, "ligand's_intrinsic_charge_e": -0.36}, {"ligand": "OiPr", "count": 1, "distances_Å": {"Hf–O": 1.857}, "bond_order": 1.18, "relaxed_force_constant_N_per_m": 502, "ligand's_intrinsic_charge_e": -0.23}], "angles_degrees": {"Cl–Hf–Cl": [110, 111], "Cl–Hf–O": [108]}, "centre's_charge_e": {"intrinsic": 1.32, "Bader": 2.49}, "dipole_moment_D": 3.66, "highest_filled_level_eV": -8.93, "orbital_gap_eV": 7.72, "zero_point_energy_kJ_per_mol": 266.9, "entropy_at_298_K_J_per_mol_K": 478, "strongest_harmonic_infrared_bands_[cm⁻¹,km/mol]": [[382, 166], [1066, 121], [1182, 220], [1200, 290], [3137, 37]], "atoms_Å": "Hf 0.000 0.000 0.000; Cl 2.082 0.750 0.723; Cl 0.030 -0.438 -2.285; Cl -1.659 1.554 0.503; C -0.427 -3.943 0.556; C -0.773 -2.804 1.489; C -2.245 -2.752 1.837; O -0.396 -1.582 0.888; H 0.637 -3.940 0.318; H -0.673 -4.899 1.020; H -0.991 -3.855 -0.375; H -0.184 -2.894 2.409; H -2.542 -3.664 2.357; H -2.846 -2.661 0.930; H -2.460 -1.900 2.483"}}, {"species": "HfCl3(OH)", "name": "trichloro(hydroxo)hafnium", "formula": "HCl3HfO", "spin": "singlet", "starts_relaxed": {"by the learned potential": 24, "by DFT, until clearly higher": 3}, "in_PBE0-D3(BJ)": {"bonds_to_the_centre": [{"ligand": "Cl", "count": 3, "distances_Å": {"Hf–Cl": 2.321}, "bond_order": 1.02, "relaxed_force_constant_N_per_m": 248, "ligand's_intrinsic_charge_e": -0.35}, {"ligand": "OH", "count": 1, "distances_Å": {"Hf–O": 1.87}, "bond_order": 1.14, "relaxed_force_constant_N_per_m": 495, "ligand's_intrinsic_charge_e": -0.3}], "angles_degrees": {"Cl–Hf–Cl": [110], "Cl–Hf–O": [109]}, "centre's_charge_e": {"intrinsic": 1.35, "Bader": 2.52}, "dipole_moment_D": 2.77, "highest_filled_level_eV": -9.31, "orbital_gap_eV": 7.9, "zero_point_energy_kJ_per_mol": 41.4, "entropy_at_298_K_J_per_mol_K": 388, "strongest_harmonic_infrared_bands_[cm⁻¹,km/mol]": [[148, 19], [202, 295], [387, 170], [747, 133], [4019, 358]], "atoms_Å": "Hf 0.000 0.000 0.000; Cl 0.338 -1.470 -1.764; Cl 0.078 2.184 -0.780; Cl -2.062 -0.416 0.981; O 1.346 -0.246 1.275; H 2.031 -0.372 1.922"}}, {"species": "propene", "name": "propene", "formula": "C3H6", "smiles": "C=CC", "spin": "singlet"}], "run_times": ["search over shapes, conformers and spins, with the learned potential OrbMol-v2, 3 runs (6 to 15 atoms): 18 to 41 s each on 4 vCPUs (AMD EPYC).", "PBE0-D3(BJ) relaxations and vibrations, in the DFT code (15 atoms): 429 s on 8 vCPUs (AMD EPYC).", "single points in four functionals, with PBE0's charges and bond orders, in the DFT code, 2 runs (15 atoms): 144 to 189 s each on 8 vCPUs (AMD EPYC).", "PBE0-D3(BJ) relaxations and vibrations, in the DFT code, 2 runs (6 to 9 atoms): 12 to 348 s each on 4 vCPUs (AMD EPYC).", "single points in four functionals, with PBE0's charges and bond orders, in the DFT code, 2 runs (6 to 9 atoms): 27 to 71 s each on 4 vCPUs (AMD EPYC).", "PBE0 single points without and with spin–orbit coupling, in the DFT code, 2 runs (15 atoms): 15 to 19 s each on 8 vCPUs (AMD EPYC).", "CCSD(T) in a triple-zeta basis, and MP2 in a quadruple-zeta one, in the DFT code, 2 runs (15 atoms): 288 to 363 s each on 32 vCPUs (AMD EPYC, Intel Xeon).", "PBE0 single points without and with spin–orbit coupling, in the DFT code, 2 runs (6 to 9 atoms): 4 to 6 s each on 4 vCPUs (AMD EPYC).", "CCSD(T) in a triple-zeta basis, and MP2 in a quadruple-zeta one, in the DFT code (6 atoms): 36 s on 16 vCPUs (AMD EPYC).", "CCSD(T) in a triple-zeta basis, and MP2 in a quadruple-zeta one, in the DFT code (9 atoms): 7 s on 8 vCPUs (AMD EPYC).", "search for the saddle point, with the learned potential OrbMol-v2 (15 atoms): 179 s on 4 vCPUs (AMD EPYC).", "PBE0-D3(BJ) saddle search and vibrations, in the DFT code (15 atoms): 249 s on 8 vCPUs (AMD EPYC)."]}